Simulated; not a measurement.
{"formula": "Ba2TiGe2O8", "space_group": "P4bm", "property": "second-order optical susceptibility", "method": {"name": "r²SCAN perturbation theory to third order, for the electrons at low frequency with the ions held", "program": "The DFT code, with our own scripts for the figures over directions", "known_error": "In our tests on 17 crystals with gaps over 1.5 eV in r²SCAN, a main entry was typically 15% from the one measured with infrared light and at worst 3 times it, in NaNO₂, and small entries were far rougher."}, "notes": ["The response has local fields but no excitons, and keeps r²SCAN's own gap, which is about 4.6 eV on its k-mesh, though a mesh can miss the band edges.", "d is half of χ⁽²⁾, in Voigt's notation with x, y and z along a, b and c. Symmetry, and Kleinman's at low frequency, gives the entries that aren't listed, and all change sign in the inverted crystal.", "A powder's d is Kurtz and Perry's root mean square over orientations, which ignores phase matching. The largest d is a size, without its sign.", "Miller's ratio is the powder's d over the cube of the mean linear susceptibility.", "The remaining notes are on the crystal's structure and ground state.", "A measured crystal that otherwise matches it is reported with a distortion to a lower symmetry, which the calculated one lacks.", "In a wide-gap oxide of Ti, V, Nb, Ta, Mo or W, the gap in r²SCAN is typically 0 to 15% below the measured edge of absorption, by our tests."], "values": {"powder_d_pm_per_V": 3.09, "largest_d_with_pump_and_harmonic_polarised_alike_pm_per_V": 3.54, "light_polarised_for_that_d": "at θ = 59° from z, at any φ", "d_pm_per_V": {"d31": -3.28, "d33": 1.39}, "refractive_indices_for_light_polarised": {"across c": 1.823, "along c": 1.789}, "miller_ratio_pm_per_V": 0.261}, "structure": {"cell": {"a": 8.762, "c": 5.366}, "sites": [["Ba", "4c", 0.172, 0.672, 0], ["Ti", "2a", 0, 0, 0.4425], ["Ge", "4c", 0.3681, 0.8681, 0.4784], ["O", "2a", 0, 0, 0.7568], ["O", "2b", 0.5, 0, 0.3416], ["O", "4c", 0.3729, 0.8729, 0.7971], ["O", "8d", 0.0807, 0.1985, 0.3297]], "relaxed_in": "r²SCAN", "starting_structure": "a calculated one from the Materials Project"}, "ground_state": {"method": "r²SCAN", "program": "dft", "energy_above_hull_meV_per_atom": 9, "magnetic_order": "none"}, "run_times": {"this_property": ["r²SCAN DFPT Raman tensors and χ⁽²⁾ with their ground state (26 atoms, 12 k-points, 36-point k-mesh for the density and further k-points of its own for the field's response): 85 s on 16 vCPUs (AMD EPYC)."]}}